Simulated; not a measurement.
{"formula": "Cu2MoSe4", "space_group": "P-42m", "property": "point defect", "of": {"defect": "Cu vacancy"}, "method": {"name": "r²SCAN+rVV10 supercell at one k-point, searched from several starting structures in PBEsol, corrected for its size, and set against HSE06's band edges", "program": "VASP 6.6.1, with our DFT code for the band edges and the permittivity, and pydefect 0.10.1 for the correction"}, "notes": ["Charges from +3 to −1 were calculated, in a supercell of 56 atoms whose images lie 11.0 Å apart. There, at one mean-value k-point, away from Γ, VASP relaxed eleven defect structures with PBEsol, and then, with r²SCAN+rVV10, the best at each charge that the defect held. A relaxation stops, often at its first step in the second functional, once it is predicted to gain under 4 meV more in the first or 8 meV in the second, and that gain is counted. One that runs out of steps may have up to 50 meV left. The size correction (after Kumagai and Oba) uses a static permittivity of 6.4 to 8.6 by axis.", "The remaining notes are on the crystal's structure and ground state.", "r²SCAN+rVV10 puts Cu's and Ag's filled d levels too high, so such a compound's gap is typically 0.6 to 1.1 eV too narrow, and can close."], "caution": "Some of these results are doubtful; see the notes after them.", "values": {"host_band_gap_eV": 1.35, "stable_charges": [0, -1], "transition_levels": [{"charges": "0/-1", "above_valence_band_eV": 0.14, "below_conduction_band_eV": 1.21, "kind": "probably a shallow acceptor"}], "formation_energy_with_fermi_level_at_valence_band_top_eV": {"0": 1.5, "-1": 1.64}, "formation_energy_with_fermi_level_in_mid_gap_eV": 0.96, "growth_for_these_energies": {"favours_the_defect": "most", "chemical_potentials_from_elements_at_0_K_eV": {"Cu": -0.32}, "in_equilibrium_with": ["the phases into which the crystal would decompose, in its place", "solid CuSe from our own calculations", "solid CuSe₂ from the Materials Project"]}, "opposite_growth": {"chemical_potentials_from_elements_at_0_K_eV": {"Cu": -0.16}, "in_equilibrium_with": ["the phases into which the crystal would decompose, in its place", "solid CuSe from our own calculations", "solid Cu₃Se₂ from the Materials Project"], "adds_to_formation_energy_eV": 0.16}, "unpaired_electrons": {"0": 1, "-1": 0}}, "structure": {"cell": {"a": 5.497, "c": 5.48}, "sites": [["Cu", "2e", 0.5, 0, 0], ["Mo", "1a", 0, 0, 0], ["Se", "4n", 0.2441, 0.2441, 0.2566]], "relaxed_in": "r²SCAN+rVV10", "starting_structure": "a calculated one from the Alexandria database"}, "ground_state": {"method": "r²SCAN+rVV10", "program": "our DFT code", "energy_above_hull_meV_per_atom": 45, "magnetic_order": "none"}, "notes_on_the_results": {"notes": ["Aligned by the mean electrostatic potential, HSE06's valence-band top lies 0.35 eV below r²SCAN+rVV10's, and its conduction-band bottom 0.17 eV above r²SCAN+rVV10's, whose gap is 0.83 eV with the supercell's settings. Unless it is said below, a deep level stays put while those edges move, so its depth changes by that edge's shift.", "At a charge of 0 the hole has a wide orbital made of the band's own states, so that hole's energy is counted from the valence-band top, and moves with it from r²SCAN to HSE06.", "At a charge of −1, its 4 nearest Se (at first 2.40 Å away) move about 0.05 Å inwards, and its 2 nearest Mo (at first 2.75 Å away) move by under 0.05 Å on average. At a charge of 0, with one unpaired electron and 41% of the atoms' spin on five Se, one Mo and one Cu, its 4 nearest Se (at first 2.40 Å away) move about 0.05 Å inwards, and its 2 nearest Mo (at first 2.75 Å away) move by under 0.05 Å on average.", "These energies put the crystal 45 meV per atom above its competing phases of other formulas, so it is taken as level with them, which narrows the chemical potentials' range or fixes them.", "These further numbers aren't settled. At a charge of 0 the search for a trapped hole found one that is bound by 0.42 eV, but only 16% of it lies on its leading atom. The distortion that traps the hole costs 0.22 eV, so that its light would peak at 0.71 eV.", "With the Fermi level at the valence-band top, the formation energy is 1.75 eV at a charge of +1. By these runs that charge is never stable, and in a larger cell the defect may not keep it.", "The level (0/−1) is probably shallow, since nearly all of its depth is the correction for the cell's size.", "The remaining notes are on the crystal's structure and ground state.", "Another structure of this formula, one built by analogy with a form of Cu₂WSe₄, in space group I-42m, lies 8 meV per atom below the crystal."], "on_the_method": {"known_error": "This sort of defect wasn't checked systematically, but donors' levels deeper than 0.1 eV were 0.4 eV from measured ones on average, and anion vacancies' 0.6 eV; formation energies were 0.5 eV off for Schottky and Frenkel pairs, nearly all in halides, and a like calculation of neutral oxygen vacancies was 0.8 eV off."}}, "run_times": {"this_property": ["Our DFT code, r²SCAN single point, 2 runs (7 atoms): 7 s (54 k-points) and 14 s (250 k-points) on 4 vCPUs (AMD EPYC).", "Our DFT code, r²SCAN single point with band energies, 4 runs (7 atoms): from 11 s (108 k-points, bands at 4 k-points) to 22 s (128 k-points, bands at 99 k-points) on 4 vCPUs, summing to 61 s.", "Our DFT code, HSE06 single point with band energies (7 atoms, 5×5×5 k-mesh, bands at 6 k-points): 60 s on 16 vCPUs (AMD EPYC).", "Our DFT code, r²SCAN DFPT Γ-point phonons, permittivity and Born charges with their ground state (7 atoms, 128 k-points, further k-points of its own for the field's response): 34 s on 16 vCPUs (AMD EPYC).", "pydefect, finite-size charge corrections, 18 runs: 1 to 3 s each on 4 vCPUs, summing to 39 s.", "Its runs, timed or not, include those on the perfect crystal, and any on an element, but not those behind its hull of competing phases."]}}